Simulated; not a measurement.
{"formula": "MgAg4Au4", "space_group": "I4/mmm", "property": "plasma frequency and Fermi velocity", "method": {"name": "r²SCAN", "program": "The DFT code and BoltzTraP2 26.3.1", "known_error": "In our tests on 28 metals, its plasma frequencies missed the measured ones by 13% in the median and were mostly too high, most of all in the magnets Fe and FeSn, at 1.7 and 2.6 times the measured."}, "notes": ["BoltzTraP2 interpolated the bands from 5832 irreducible k-points. The sums over the Fermi surface are at 300 K, without spin–orbit coupling. The plasma frequency is Drude's, unscreened. All electrons are taken to have one mean free path λ, which isn't calculated. Correlations that make electrons heavier are left out."], "values": {"plasma_frequency_eV": 7.34, "rms_fermi_velocity_1e5_m_per_s": 11.7, "resistivity_times_mean_free_path_1e-16_ohm_m2": 11.0, "lowest_plasma_frequency_eV": 6.95, "highest_plasma_frequency_eV": 8.06, "resistivity_times_mean_free_path_along_best_axis_1e-16_ohm_m2": 9.44, "resistivity_times_mean_free_path_along_worst_axis_1e-16_ohm_m2": 12.1}, "structure": {"cell": {"a": 8.699, "c": 4.129}, "sites": [["Mg", "2a", 0, 0, 0], ["Ag", "8h", 0.3342, 0.3342, 0], ["Au", "8i", 0.3283, 0, 0]], "relaxed_in": "r²SCAN", "starting_structure": "a calculated one from the Alexandria database"}, "ground_state": {"method": "r²SCAN", "program": "dft", "energy_above_hull_meV_per_atom": 50, "magnetic_order": "none"}, "notes_on_the_results": {"notes": ["The plasma frequency is 6.95 eV in the ab plane and 8.06 along c, with a root mean square of 7.34. On their own k-mesh, these sums have 0.26 states per eV and atom at the Fermi level.", "The resistivity times λ is 12.1 × 10⁻¹⁶ Ω m² in the ab plane and 9.44 along c, with a harmonic mean of 11.0."]}, "run_times": {"this_property": ["r²SCAN single point with band energies (9 atoms, 320 k-points, bands at 78 k-points): 21 s on 4 vCPUs (AMD EPYC).", "r²SCAN single point with band energies, 18 runs (9 atoms, 320 k-points): from 12 s (bands at 134 k-points) to 21 s (bands at 833 k-points) on 16 vCPUs, summing to 5.2 min.", "BoltzTraP2, band interpolation and Boltzmann transport, 5 runs (9 atoms, 6 bands): from 11 s (134 irreducible k-points) to 39 s (2,112 irreducible k-points) on 4 vCPUs (Intel Xeon), summing to 89 s.", "BoltzTraP2, band interpolation and Boltzmann transport (9 atoms, 6 bands, 5,832 irreducible k-points): 3.5 min on 32 vCPUs (AMD EPYC).", "Together these used 3.4 vCPU-hours."]}}